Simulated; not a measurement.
{"fragment": "Ru(cyclo[CH2CHCHCHCHCH])(C6H6)", "formula": "RuC12H13", "abbreviations": {"C6H6": "benzene, C6H6"}, "face": "RuAl(110)", "about": "Part of a network of reactions for the thermal atomic layer deposition of RuAl on itself. The slab was cut from the crystal at rev-vdW-DF2's lattice (a = 2.993 Å), and is 6.3 Å thick, with its lowest 50% of atoms held and Al and Ru outermost. In rev-vdW-DF2 its surface energy is 42% above that of the lowest face that was tried, (100), at chemical potentials midway between those of the film's equilibria with its two neighbouring solids. In rev-vdW-DF2's tests of this slab with Cl, CO and an adatom, a finer k-mesh than the energies' moved an energy of adsorption by up to 0.007 eV (0.4%), a wider cell (where the site was the same) by 0.01 eV (0.6%), and more held layers by 0.05 eV (2.7%), where the percentages are of those energies' mean size. The clean slab has no moment in rev-vdW-DF2, but r²SCAN+rVV10 has a magnetic state that is 1 meV an atom lower, which isn't used.", "method": "Plane-wave PAW DFT. rev-vdW-DF2 made the structures and vibrations, from starts that learned potentials proposed, and r²SCAN+rVV10, optB88-vdW and RPBE are single points on those structures. optB88-vdW is close kin to rev-vdW-DF2, so their agreement shows little, and RPBE has no dispersion, so it binds large fragments too weakly. A star marks what is adsorbed. Each fragment is alone in its cell on a clean face, where a film that grows is crowded and rough. Energies are electronic, with no zero-point energy unless they say so. The slab is Al56Ru56, with its lowest 56 atoms held, in a cell of 1.77 nm² by 25 Å, with a dipole correction. Its k-mesh is 2×2 shifted for structures and 3×3 shifted for energies, which are extrapolated from a Gaussian smearing of 0.2 eV. Each energy had a search for lower electronic states. rev-vdW-DF2's also tested for a magnet, and the other methods have spin only where it found one. Free molecules and solids were relaxed in rev-vdW-DF2 too, in cells and meshes of their own, and each method has one cutoff for them and the slab. Atoms count as bonded within 1.22 times the sum of their covalent radii plus 0.1 Å, and hollows of different stacking aren't told apart. Wavenumbers are with the slab held still, so by the reduced mass the stretch of a bond to one of its atoms is too low, by up to about half where that atom is much the lighter.", "search": "The learned potential PET-MAD relaxed 112 starts, which were made by docking it at random sites. It then tried 96 changes to the lowest. Another learned potential relaxed 144 more starts. DFT relaxed 4 of the proposed structures.", "known_errors": ["Against 9 binding energies of H, O and small molecules on Ru, Rh and Ir, derived from measurements, the mean absolute error was 0.33 eV (29% of the mean size) in rev-vdW-DF2, 0.49 (43%) in r²SCAN+rVV10, 0.33 (29%) in optB88-vdW and 0.29 (25%) in RPBE. In rev-vdW-DF2, all of them were too strong. RPBE's error is mostly that of NH₃ and two alkanes, which it binds too weakly or not at all. In rev-vdW-DF2, 7 differences between them of over 0.2 eV (0.61 on average) were 25% off, and 100% had the right sign. So rev-vdW-DF2 missed our pass mark (0.2 eV and 25%, with differences under 50% off and 85% right in sign). Trends between faces are barely tested. No measured case had a halogen, a precursor or a large ligand, or was on Mo or a compound.", "In all 26 whole reactions that were checked against tabulated enthalpies (of metal halides, carbonyls and RuO₄), all four methods put the way from the gaseous precursor to the film too far uphill, by a mean 1.6 to 1.9 eV a molecule (47% to 57% of the mean size). Their spread doesn't show this error, and how it's shared among the steps is unknown.", "A random 75 early fragments were searched again, about three times as hard and from another seed. In rev-vdW-DF2 that found a state over 0.1 eV lower (3% of a mean formation energy) in 6 of them, by at most 0.8 eV. The larger ones among them had had about 50 to 65 starts on PET-MAD, where later ones have 112."], "first_starts_that_became_something_else_on_PET-MAD": {"Ru(cyclo[CH2CHCHCHCHCH])(cyclo[CCHCHCHCHCH])* + H*": 5, "Ru(cyclo[CCHCH2CHCHCH])(C6H6)* + H*": 4, "Ru(C6H6)2* + H*": 3, "Ru(cyclo[CCHCHCH2CHCH])(C6H6)* + H*": 3, "others": 2}, "formation_energy_eV": {"reaction": "Ru(solid) + 12 CH4(g) → Ru(cyclo[CH2CHCHCHCHCH])(C6H6)* + 17.5 H2(g)", "rev-vdW-DF2": 11.32, "r²SCAN+rVV10": 12.58, "optB88-vdW": 11.53, "RPBE": 15.53, "range": "4.21 eV, 33% of their mean size (1.26 eV without RPBE)", "signs": "agree"}, "in_rev-vdW-DF2": {"bonded": "Ru to 2 Al and 2 Ru; C to 1 Ru (×6); C to 1 Al and 1 Ru", "bonds_to_the_slab_Å": {"Ru1–Al(s)": [2.5, 2.63], "Ru1–Ru(s)": [2.63, 2.88], "C2–Ru(s)": [2.16], "C4–Ru(s)": [2.3], "C6–Al(s)": [2.13], "C6–Ru(s)": [2.4], "C11–Ru(s)": [2.29], "C13–Ru(s)": [2.17], "C15–Ru(s)": [2.19], "C17–Ru(s)": [2.21]}, "own_bonds_Å": {"Ru1–C2": 2.38, "Ru1–H3": 1.94, "C2–H3": 1.14, "C2–C4": 1.45, "C4–C6": 1.51, "C6–C8": 1.54, "C8–C11": 1.53, "C2–C13": 1.48, "C11–C13": 1.43, "C15–C17": 1.43, "Ru1–C19": 2.21, "C17–C19": 1.48, "Ru1–C21": 2.17, "C19–C21": 1.43, "Ru1–C23": 2.18, "C21–C23": 1.42, "Ru1–C25": 2.23, "C15–C25": 1.48, "C23–C25": 1.43}, "bader_charge_e": -1.68, "bader_charges_e": {"Ru1": -0.21, "C2": -0.17, "C4": -0.19, "C6": -0.47, "C8": 0.02, "C11": -0.2, "C13": -0.1, "C15": -0.12, "C17": -0.11, "C19": -0.08, "C21": -0.1, "C23": -0.1, "C25": -0.09}, "work_function_eV": {"clean": 4.91, "with_it": 4.05}, "d_band_centre_of_the_bonded_atoms_when_clean_eV": -0.83, "largest_move_of_a_slab_atom_Å": 0.3, "wavenumbers_cm-1": "65 101 105 138 148 155 179 221 225 258 302 318 334 339 383 395 438 448 481 503 524 554 558 592 606 740 762 783 810 813 824 857 860 870 884 891 903 911 927 931 952 973 995 998 1004 1040 1067 1074 1096 1103 1115 1124 1179 1234 1257 1265 1317 1320 1324 1327 1381 1394 1403 1407 1426 2503 2572 2807 2825 2962 2989 2992 3005 3009 3022 3034 3066 3086", "poses_and_their_eV_above_it_on_the_structures_mesh": [["Ru to 2 Al and 2 Ru; C to 1 Ru (×6); C to 1 Al and 1 Ru", 0.0], ["Ru to 2 Al and 2 Ru; C to 1 Ru (×3); C to 1 Al and 1 Ru (×3)", 0.04], ["Ru to 2 Al and 2 Ru; C to 1 Ru (×5); C to 1 Al and 1 Ru", 0.13]], "structure_Å": "Ru1 0.00 0.00 2.00; C2 0.47 -2.32 2.21; H3 0.55 -1.54 3.04; C4 1.75 -2.95 1.96; H5 2.62 -2.48 2.44; C6 1.84 -4.44 1.75; H7 2.79 -4.84 2.17; C8 0.64 -5.21 2.33; H9 0.63 -6.28 1.95; H10 0.76 -5.33 3.43; C11 -0.72 -4.54 2.10; H12 -1.55 -5.09 2.57; C13 -0.78 -3.12 2.22; H14 -1.63 -2.66 2.73; C15 -1.23 2.67 2.25; H16 -1.40 3.74 2.42; C17 -2.32 1.75 2.30; H18 -3.34 2.12 2.47; C19 -1.99 0.42 2.86; H20 -2.78 -0.34 2.82; C21 -1.01 0.31 3.90; H22 -1.04 -0.49 4.64; C23 0.10 1.20 3.82; H24 0.95 1.11 4.49; C25 0.07 2.11 2.72; H26 0.96 2.73 2.55; Al(s) -1.48 -0.83 0.00; Al(s) 1.06 0.94 -0.06; Ru(s) -1.46 1.77 0.26; Ru(s) 0.98 -1.67 0.22; Al(s) 1.00 -4.28 -0.20; Ru(s) 3.36 -5.18 0.05; Ru(s) -1.40 -3.50 0.17"}, "notes_on_the_results": {"doubts": ["It has a ring that lies on the slab, and holds its Ru by only one carbon, so it's well on the way to splitting."]}, "run_times": ["a search for a fragment's poses with the learned potential PET-MAD (138 atoms): 1,514 s on 16 vCPUs (AMD EPYC).", "relaxations with a learned potential, and not DFT (138 atoms): 37 s on one shared H100.", "rev-vdW-DF2 relaxation of a slab, 5 runs (112 to 138 atoms): 59 to 1,291 s each on 16 vCPUs (AMD EPYC, Intel Xeon).", "rev-vdW-DF2 single point on a slab, with a search for lower electronic states, 4 runs (112 to 138 atoms): 43 to 1,091 s each on 16 vCPUs (AMD EPYC, Intel Xeon).", "r²SCAN+rVV10 single point on a slab, with a search for lower electronic states, 2 runs (112 to 138 atoms): 177 to 222 s each on 16 vCPUs (AMD EPYC).", "optB88-vdW single point on a slab, with a search for lower electronic states, 2 runs (112 to 138 atoms): 62 to 302 s each on 16 vCPUs (AMD EPYC, Intel Xeon).", "RPBE single point on a slab, with a search for lower electronic states, 2 runs (112 to 138 atoms): 69 to 87 s each on 16 vCPUs (AMD EPYC).", "rev-vdW-DF2 force constants of an adsorbate by finite differences in the DFT code, 5 runs (138 atoms): 753 to 2,041 s each on 16 vCPUs (AMD EPYC, Intel Xeon)."]}